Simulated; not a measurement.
{"series": "Capture at the (+3/+2) level of Ge_Al in α-Al₂O₃, alone and with a neighbouring defect", "what_changes": "the neighbour", "about": "These values are gathered from the members' own records, and the series may have further members that aren't given here. A pair of members is compared in the methods that have both. The methods disagree on it if two put it in opposite orders, each by more than any stated margin, and it's otherwise too close to tell if one is within that margin. Signs are counted likewise. A percentage is null where the mean size is within the margin. Agreement between methods doesn't show that they're right.", "quantities": [{"quantity": "the level above the valence band, in eV", "methods_and_checks": ["DFT, in supercells of 120 to 224 sites, with the screened hybrid HSE06, r²SCAN with 1/ε∞ of exact exchange (DD-r²SCAN), the middle-range hybrid HISS and plain r²SCAN. Each has its own band edges and its own curves, along the line between the two charges' minima. A small v is a vacancy. HSE06's levels passed their lab check, missing 55 measured ones, mostly in Si, Ge and GaN, by 0.13 eV on average (10% of the gap), while HISS's and r²SCAN's failed it. HSE06's differences within a host missed by 0.14 eV, nearly their own mean size, its only three in oxides were about 0.4 eV too shallow, and no gate oxide or silicon nitride was checked."], "members": [{"member": "Ge_Al–N_O", "note": "+3 is never the stable charge. Its own record has further notes. It's outside the gap in r²SCAN.", "HSE06": 0.51, "DD-r²SCAN": 1.6, "HISS": 1.12, "r²SCAN": -0.25}, {"member": "Ge_Al–La_Al", "note": "Its own record has further notes. It's outside the gap in r²SCAN.", "HSE06": 0.08, "DD-r²SCAN": 1.1, "HISS": 0.55, "r²SCAN": -0.49}], "agreement": {"margin": 0.03, "all methods": {"on_each_member's_sign": {"agree": 0, "disagree": 2}, "on_each_pair's_order": {"agree": 1, "disagree": 0}}, "DD-r²SCAN against HSE06": {"on_each_member's_sign": {"agree": 2, "disagree": 0}, "on_each_pair's_order": {"agree": 1, "disagree": 0}, "mean_difference": 1.06, "mean_absolute_difference_as_percent_of_the_mean_size": 357.6, "mean_absolute_difference_in_changes_between_members_as_percent_of_their_mean_size": 16.3}, "HISS against HSE06": {"on_each_member's_sign": {"agree": 2, "disagree": 0}, "on_each_pair's_order": {"agree": 1, "disagree": 0}, "mean_difference": 0.54, "mean_absolute_difference_as_percent_of_the_mean_size": 183.1, "mean_absolute_difference_in_changes_between_members_as_percent_of_their_mean_size": 32.6}, "r²SCAN against HSE06": {"on_each_member's_sign": {"agree": 0, "disagree": 2}, "on_each_pair's_order": {"agree": 1, "disagree": 0}, "mean_difference": -0.665, "mean_absolute_difference_as_percent_of_the_mean_size": 225.4, "mean_absolute_difference_in_changes_between_members_as_percent_of_their_mean_size": 44.2}}}, {"quantity": "the mean of the two charges' relaxation energies, in eV", "methods_and_checks": ["DFT, in supercells of 120 to 224 sites, with the screened hybrid HSE06, r²SCAN with 1/ε∞ of exact exchange (DD-r²SCAN), the middle-range hybrid HISS and plain r²SCAN. Each has its own band edges and its own curves, along the line between the two charges' minima. A small v is a vacancy. These missed their lab check: 20 in HSE06, mostly in GaN, were too large by 0.17 eV on average (53% of their mean), as an offset and not a factor, though changes within a host were good to 28%."], "members": [{"member": "Ge_Al–N_O", "note": "+3 is never the stable charge. Its own record has further notes. HSE06's and r²SCAN's rest on an extended curve.", "HSE06": 1.63, "DD-r²SCAN": 1.81, "HISS": 1.8, "r²SCAN": 1.46}, {"member": "Ge_Al–La_Al", "note": "Its own record has further notes. HSE06's and r²SCAN's rest on an extended curve.", "HSE06": 1.42, "DD-r²SCAN": 1.69, "HISS": 1.66, "r²SCAN": 0.58}], "agreement": {"margin": 0.03, "all methods": {"on_each_member's_sign": {"agree": 2, "disagree": 0}, "on_each_pair's_order": {"agree": 1, "disagree": 0}}, "DD-r²SCAN against HSE06": {"on_each_member's_sign": {"agree": 2, "disagree": 0}, "on_each_pair's_order": {"agree": 1, "disagree": 0}, "mean_difference": 0.225, "mean_absolute_difference_as_percent_of_the_mean_size": 14.8, "mean_absolute_difference_in_changes_between_members_as_percent_of_their_mean_size": 42.9}, "HISS against HSE06": {"on_each_member's_sign": {"agree": 2, "disagree": 0}, "on_each_pair's_order": {"agree": 1, "disagree": 0}, "mean_difference": 0.205, "mean_absolute_difference_as_percent_of_the_mean_size": 13.4, "mean_absolute_difference_in_changes_between_members_as_percent_of_their_mean_size": 33.3}, "r²SCAN against HSE06": {"on_each_member's_sign": {"agree": 2, "disagree": 0}, "on_each_pair's_order": {"agree": 1, "disagree": 0}, "mean_difference": -0.505, "mean_absolute_difference_as_percent_of_the_mean_size": 33.1, "mean_absolute_difference_in_changes_between_members_as_percent_of_their_mean_size": 319.0}}}, {"quantity": "the classical barrier to capturing a hole, in eV, where the level is in the gap and the curves give one under 2.5", "methods_and_checks": ["DFT, in supercells of 120 to 224 sites, with the screened hybrid HSE06, r²SCAN with 1/ε∞ of exact exchange (DD-r²SCAN), the middle-range hybrid HISS and plain r²SCAN. Each has its own band edges and its own curves, along the line between the two charges' minima. A small v is a vacancy. These missed their lab check: half of 16 in HSE06 were 0.12 to 2.3 eV where the measured activation energy is under 0.09, so a high one doesn't show that the real capture is slow."], "members": [{"member": "Ge_Al–N_O", "note": "+3 is never the stable charge. Its own record has further notes.", "DD-r²SCAN": 0.0, "HISS": 0.07}, {"member": "Ge_Al–La_Al", "note": "Its own record has further notes. HSE06's and DD-r²SCAN's rest on an extended curve.", "DD-r²SCAN": 0.05}]}]}